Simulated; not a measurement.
{"formula": "Mg3Pd2Ga", "space_group": "P4/mmm", "property": "relaxed structure and formation energy", "method": {"name": "r²SCAN", "program": "dft", "known_error": "On alloys and other crystals with few anions or none in our tests, it missed measured formation enthalpies by 0.05 eV per atom and volumes by 1.5% on average. Its competing phases and elements may have used any of our builds. Put on one zero, their energies agreed within 0.13 meV per atom in nine of ten, but about one magnetic run in fifty ended in another state."}, "notes": ["A learned potential took the relaxation's first steps, and DFT finished it. No distortion of lower symmetry was looked for, except any that an order of spins or orbitals brings, so the crystal may be unstable against one.", "The hull is built from a list of measured and predicted phases of these elements, in the same method. Most of those were relaxed by a learned potential and then loosely by DFT, which in a few left the potential's cell as it was.", "In our tests the cohesive energies of 22 transition metals missed by 0.4 eV per atom on average, and a compound carries its elements' errors in proportion.", "The states at the Fermi level are averaged over about 0.1 eV.", "A label such as Mg1 counts that element's sites, in the structure's order.", "The formation energy is relative to hcp Mg, fcc Pd (ferromagnetic in r²SCAN, unlike the real metal; the moments lower that metal by about 10 meV per Pd atom) and α-Ga."], "values": {"formation_energy_eV_per_atom": -0.544, "energy_above_hull_meV_per_atom": 59, "cohesive_energy_eV_per_atom": 3.24, "band_gap_eV": 0.0, "states_at_fermi_level_per_eV_per_atom": 0.3, "unenhanced_sommerfeld_coefficient_mJ_per_K2_per_mol_of_atoms": 0.71, "density_g_per_cm3": 5.95, "volume_Å3_per_atom": 16.54, "magnetic_order": "none", "dimensions_of_bonding": 3, "is_polar": false, "nearest_neighbours_Å": {"Mg–Pd": 2.71, "Mg–Ga": 2.88}, "neighbours": {"Mg1": "8 Pd at 2.76 Å and 6 Mg (2 at 3.10 and 4 at 3.19 Å)", "Mg2": "4 Pd at 2.71 Å, 4 Ga at 2.88 Å and 5 Mg (1 at 3.10 and 4 at 3.19 Å)", "Pd": "8 Mg (4 at 2.71 and 4 at 2.76 Å), 5 Pd (1 at 3.18 and 4 at 3.19 Å) and 1 Ga at 3.30 Å", "Ga": "8 Mg at 2.88 Å, 4 Ga at 3.19 Å and 2 Pd at 3.30 Å"}, "lowest_mixture_of_other_formulas": [{"formula": "Mg2PdGa", "space_group": "P6_3/mmc", "share_of_atoms": 0.667, "formation_energy_eV_per_atom": -0.504, "structure_is_from": "OQMD"}, {"formula": "MgPd", "space_group": "Pm-3m", "share_of_atoms": 0.333, "formation_energy_eV_per_atom": -0.717, "structure_is_from": "the Materials Project"}], "energy_above_that_mixture_meV_per_atom": 31}, "structure": {"cell": {"a": 3.185, "c": 9.782}, "sites": [["Mg", "1a", 0, 0, 0], ["Mg", "2g", 0, 0, 0.3172], ["Pd", "2h", 0.5, 0.5, 0.1626], ["Ga", "1d", 0.5, 0.5, 0.5]], "relaxed_in": "r²SCAN", "before_relaxation": {"source": "a calculated one from the Alexandria database", "space_group": "P4/mmm", "cell": {"a": 3.253, "c": 9.615}, "sites": [["Mg", "1a", 0, 0, 0], ["Mg", "2g", 0, 0, 0.3194], ["Pd", "2h", 0.5, 0.5, 0.1647], ["Ga", "1d", 0.5, 0.5, 0.5]]}}, "notes_on_the_results": {"notes": ["The crystal lies 59 meV per atom above another structure of this formula, one built by analogy with a form of Mg₃Ni₂Ga, in space group Fd-3m. That structure has a formation energy of −0.602 eV per atom and 17.3 Å³ per atom, and is listed with 24 atoms in its primitive cell. On its own mesh of k-points, that structure's gap is zero in r²SCAN.", "No lower state came from starting with parallel spins."]}, "run_times": {"relaxation_and_ground_state": ["The learned potential PET-MAD, first guess at the structure, which DFT may not use (6 atoms): 9 s on 4 vCPUs (Intel Xeon).", "r²SCAN single point, 5 runs (6 atoms): from 7 s (324 k-points, light settings) to 19 s (100 k-points, spin-polarised) on 4 vCPUs (Intel Xeon), summing to 63 s.", "r²SCAN relaxation (6 atoms, 384 k-points, 6 steps): 18 s on 4 vCPUs (Intel Xeon).", "r²SCAN relaxation (6 atoms, 864 k-points, 5 steps): 17 s on 16 vCPUs (Intel Xeon).", "r²SCAN single point with band energies (6 atoms, 432 k-points, bands at 207 k-points): 21 s on 4 vCPUs (Intel Xeon).", "Together these used 12 vCPU-minutes."]}}